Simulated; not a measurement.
{"formula": "Li2CdGeO4", "space_group": "Pmn2_1", "property": "thermal expansion", "method": {"name": "the quasi-harmonic approximation to first order (Grüneisen's relation), by finite displacements in r²SCAN", "program": "The DFT code for the forces and stresses, with our own scripts for the phonons and their sums", "known_error": "In our test of r²SCAN on 31 insulators without moments, mostly simple and all bonded in three dimensions, the mean coefficient near 300 K was typically 9% from the measured one, and nine in ten were within 20%, while the seven whose axes were compared, all uniaxial, were typically 1 × 10⁻⁶/K off along an axis and 4 at worst, which a crystal that expands more may exceed."}, "notes": ["The phonons are frozen waves at one special wavevector, in a supercell of 64 atoms, with the crystal pulled and pushed by up to 0.8%.", "The modes and the stiffness are kept as at 0 K, so above 300 K a real crystal's coefficient usually rises further than these do.", "The full quasi-harmonic approximation, which lets the crystal soften as it swells and here, as a simplification, takes each frequency as a straight line in the strain, tends to overshoot in insulators.", "The listed modes are at the volume of 0 K, and their Grüneisen parameters are for pressure from all sides. A single mode's is less sure than a group's, above all at a low frequency.", "Left out are defects, melting and other changes of phase, and any anharmonicity beyond the modes' shift with strain.", "A mean coefficient is over the directions, and at one temperature unless a range is named. The bulk moduli are Reuss's bound. Those at 0 and 300 K are the static lattice's at those temperatures' volumes, so they have only the softening that comes from swelling. The modes are grouped by frequency, and their Grüneisen parameters are weighted by heat capacity. Those, the thermal pressures and any compliances are at the volume of 0 K with zero-point motion, and the mean coefficient is the thermal pressure over three times the modulus there.", "Wavevectors q are in the reciprocal axes of the conventional cell.", "The remaining notes are on the crystal's structure and ground state.", "The gap in r²SCAN is typically 20 to 30% too narrow, by our tests."], "caution": "Some of these results are doubtful; see the notes after them.", "structure": {"cell": {"a": 6.656, "b": 5.436, "c": 5.13}, "sites": [["Li", "4b", 0.25, 0.1705, 0], ["Cd", "2a", 0, 0.6834, 0.0039], ["Ge", "2a", 0, 0.3143, 0.4935], ["O", "2a", 0, 0.2957, 0.1507], ["O", "2a", 0, 0.6315, 0.5733], ["O", "4b", 0.2124, 0.1649, 0.6222]], "relaxed_in": "r²SCAN", "starting_structure": "a measured one from the Crystallography Open Database"}, "values": {"mean_linear_expansion_at_300_K_1e-6_per_K": 9.9, "expansion_by_axis_at_300_K_1e-6_per_K": {"a": 4.4, "b": 16.3, "c": 8.8}, "thermal_pressure_by_axis_at_300_K_MPa_per_K": {"a": 2.5, "b": 2.2, "c": 2.1}, "compliances_at_0_K_per_TPa": {"S11": 8.71, "S22": 14.1, "S33": 9.45, "S12": -4.88, "S13": -3.05, "S23": -1.51}, "mean_linear_expansion_by_temperature_1e-6_per_K": {"100 K": null, "200 K": 6.8, "300 K": 9.9, "400 K": 11.4, "500 K": 12.3, "700 K": 13.1, "1000 K": 13.6, "1300 K": null}, "mean_linear_expansion_from_300_to_1000_K_1e-6_per_K": 12.6, "fully_quasi_harmonic_expansion_at_300_K_1e-6_per_K": 10.2, "mean_gruneisen_parameter_at_300_K": 0.84, "mean_frequency_by_third_of_the_modes_cm-1": {"lowest": 152, "middle": 382, "highest": 604}, "gruneisen_parameter_by_third_of_the_modes": {"lowest": 0.3, "middle": 1.4, "highest": 1.1}, "part_of_mean_expansion_by_third_of_the_modes_1e-6_per_K": {"lowest": 1.3, "middle": 5.5, "highest": 3.1}, "thermal_pressure_at_300_K_MPa_per_K": 2.2, "zero_point_swelling_percent_of_volume": 1.32, "volume_at_300_K_Å3_per_atom": 11.8, "density_at_300_K_g_per_cm3": 4.62, "static_bulk_modulus_GPa": 78, "bulk_modulus_at_0_K_GPa": 75, "bulk_modulus_at_300_K_GPa": 74, "heat_capacity_at_constant_pressure_at_300_K_J_per_K_mol_atoms": 18.7, "specific_heat_at_300_K_J_per_g_K": 0.569, "calculated_wavevectors": [{"at": "q = (1/4, 1/4, 1/4)", "modes_as_cm-1_and_gruneisen_parameter": [[56, -1.4], [66, 0.3], [75, -0.4], [80, -0.1], [97, 0.5], [101, 0.3], [143, 0.3], [147, 0.5], [154, 0.5], [163, 0.3], [168, 0.4], [179, 0.53], [205, 0.74], [242, 0.9], [275, 0.44], [289, 0.55], [296, 0.54], [300, 0.77], [331, 0.95], [346, 1.22], [357, 1.14], [363, 1.05], [375, 1.14], [382, 1.21], [396, 1.78], [404, 2.27], [409, 1.39], [412, 1.65], [420, 1.28], [428, 1.67], [442, 2.31], [447, 2.05], [457, 1.84], [462, 1.23], [469, 1.62], [473, 1.67], [478, 1.48], [484, 1.16], [508, 1.3], [535, 1.24], [691, 0.58], [696, 0.57], [708, 0.65], [713, 0.61], [732, 0.56], [742, 0.59], [752, 0.65], [769, 0.64]]}]}, "measured": ["Measured: volume 11.65 Å³/atom (diffraction)."], "ground_state": {"method": "r²SCAN", "program": "dft", "energy_above_hull_meV_per_atom": 0, "magnetic_order": "none"}, "notes_on_the_results": {"notes": ["As a check, a set that samples the zone more coarsely (2 special wavevectors, in supercells of up to 32 atoms) gives a mean coefficient of 10.5 × 10⁻⁶/K and a mean Grüneisen parameter of 0.89, both at 300 K. Along an axis the two sets' coefficients differ by up to 1.6 × 10⁻⁶/K. Both sets were chosen by the learned potentials PET-OMAD and PET-MAD, which give 8.2 and 10.4 × 10⁻⁶/K for the mean coefficient at 300 K, on structures that the potentials relaxed and DFT didn't.", "By 1300 K its length along an axis has changed by over 1.7%, beyond which this first-order theory isn't trusted. At face value, and if the crystal stays solid, its mean coefficient is 13.8 × 10⁻⁶/K at 1300 K, which isn't counted as a result.", "At 100 K these wavevectors give a mean coefficient of 1.7 × 10⁻⁶/K, which may be far off and isn't counted as a result, since they stand poorly for the lowest modes.", "In the coarser set of wavevectors, the Grüneisen parameters of the groups of modes differ by up to 0.17, and their mean frequencies by up to 2%.", "Modes with a negative Grüneisen parameter cancel 6% of what the rest adds to the mean coefficient. In the coarser set that share is 2%.", "In DFT the crystal has no imaginary mode at the wavevectors that were calculated for these numbers, near the volume that zero-point motion gives it. It is stable throughout the zone in the learned potentials PET-OMAD, PET-MAD and PET-OMat, on structures that the potentials relaxed and DFT didn't.", "A separate calculation of its harmonic spectrum, by frozen waves, found no imaginary mode at its own wavevectors."]}, "run_times": {"this_property": ["The learned potential PET-OMAD, relaxation, and quasi-harmonic phonons in supercells (16-atom unit cell): 4.8 min on 4 vCPUs (AMD EPYC).", "The learned potential PET-MAD, relaxation, and quasi-harmonic phonons in supercells (16-atom unit cell): 5.9 min on 4 vCPUs (AMD EPYC).", "The learned potential PET-OMat, relaxation, and quasi-harmonic phonons in supercells (16-atom unit cell): 4.7 min on 4 vCPUs (AMD EPYC).", "r²SCAN single point, 42 runs (16 atoms, 120 k-points): 8 to 15 s each on 4 vCPUs (AMD EPYC), summing to 7.6 min.", "r²SCAN single point, 144 runs (32 atoms): from 6 s (36 k-points) to 53 s (48 k-points) on 16 vCPUs, summing to 28 min.", "r²SCAN single point, 288 runs (64 atoms, 24 k-points): 93 s to 12 min each on 4 vCPUs (Intel Xeon), summing to 22 h.", "Together these used 98 vCPU-hours."]}}